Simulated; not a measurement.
{"formula": "Zr2RhGe2", "space_group": "C2/m", "property": "Bader charges", "method": {"name": "r²SCAN, with Bader's analysis of the density", "program": "our DFT code", "known_error": "In our tests on over 100 crystals, our DFT code's and VASP's mean charges of an element differed by 0.01 e in the median, and by about 0.3 e at most, in perchlorates, where our DFT code's match a calculation with all the electrons."}, "notes": ["Sites are numbered by element in the order of the structure's list, and are given only where an element's atoms differ by 0.05 e or more.", "A Bader charge is not an oxidation state: in a salt it's usually smaller, and in an alloy it also counts how the atoms share the space.", "Our own script averages the atoms' charges, and gives any maximum of the density on a bond between two like atoms of a non-metal or metalloid to those atoms.", "Electrons between the atoms, as in an electride, count as an atom's unless the density has a maximum there."], "values": {"mean_charges_e": {"Zr": 1.48, "Rh": -1.07, "Ge": -0.94}, "charges_of_unlike_sites_e": {"Zr1": 1.55, "Zr2": 1.4, "Ge1": -0.54, "Ge2": -1.34}, "mean_basin_volumes_Å3": {"Zr": 15.3, "Rh": 19.3, "Ge": 19.4}}, "structure": {"cell": {"a": 10.248, "b": 4.044, "c": 9.667, "beta": 117.75}, "sites": [["Zr", "4i", 0.0039, 0, 0.1778], ["Zr", "4i", 0.1839, 0, 0.6033], ["Rh", "4i", 0.2822, 0, 0.1382], ["Ge", "4i", 0.3625, 0, 0.9288], ["Ge", "4i", 0.472, 0, 0.6188]], "relaxed_in": "r²SCAN", "starting_structure": "a calculated one, made by putting other elements into a structure from the Materials Project or the Crystallography Open Database and relaxing it with the learned potential PET-OMat"}, "ground_state": {"method": "r²SCAN", "program": "our DFT code", "energy_above_hull_meV_per_atom": 33, "magnetic_order": "none"}, "run_times": {"this_property": ["Our DFT code, r²SCAN single point with Bader charges (10 atoms, 540 k-points): 18 s on 16 vCPUs (AMD EPYC)."]}}